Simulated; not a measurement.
{"formula": "ZrTl", "space_group": "P4/mmm", "property": "electric field gradients and quadrupole couplings", "method": {"name": "r²SCAN", "program": "dft", "known_error": "In our tests on 74 crystals, 83 quadrupole couplings of various elements lay typically 10% from the measured ones, and within 25% four times in five, though small ones can be far off."}, "notes": ["The gradients are for atoms at rest. Vzz is the tensor's principal value of largest size. A coupling is the size of eQVzz/h, for the isotope's tabulated quadrupole moment Q (Stone, IAEA, INDC(NDS)-0833, 2021).", "Spin–orbit coupling is left out, which can move the gradients at and beside Tl. In our tests it moved some heavy elements' by next to nothing, and Bi's in Bi₂Se₃ by over half.", "We haven't compared a gradient at Tl with measurement, so the known error doesn't cover it."], "caution": "Some of these results are doubtful; see the notes after them.", "values": {"sites": {"Zr": {"Vzz_1e21_V_per_m2": 5.28, "asymmetry": 0.0, "Vzz_axis": "along c", "isotope": "91Zr", "quadrupole_coupling_size_MHz": 22.5, "highest_NQR_line_MHz": 6.74}, "Tl": {"Vzz_1e21_V_per_m2": -36.8, "asymmetry": 0.0}}}, "structure": {"cell": {"a": 3.208, "c": 4.377}, "sites": [["Zr", "1a", 0, 0, 0], ["Tl", "1d", 0.5, 0.5, 0.5]], "relaxed_in": "r²SCAN", "starting_structure": "a calculated one, made by putting other elements into a structure from the Materials Project or the Crystallography Open Database and relaxing it with the learned potential PET-OMat"}, "ground_state": {"method": "r²SCAN", "program": "dft", "energy_above_hull_meV_per_atom": 0, "magnetic_order": "none"}, "notes_on_the_results": {"notes": ["At Tl, a coarser mesh of k-points may change the gradient by up to a quarter, or by 0.04 × 10²¹ V/m² where it is small.", "The remaining notes are on the crystal's structure and ground state.", "Learned potentials relaxed some other structures of this formula and put them higher, and DFT didn't calculate them, so one may still be lower."]}, "run_times": {"this_property": ["r²SCAN single point with electric field gradients, 2 runs (2 atoms): 5 s (8,424 k-points) and 11 s (22,032 k-points) on 4 vCPUs (AMD EPYC)."]}}